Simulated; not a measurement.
{"formula": "K2SnSi3O9", "space_group": "R3", "property": "orbital make-up of the electronic states", "method": {"name": "r²SCAN, with Löwdin's projections of the states", "program": "our DFT code", "known_error": "In our tests on 61 crystals, our DFT code and VASP agreed within 0.05 eV on a centre and 1 point on a share nine times in ten, but another choice of orbitals often changes a share by 10 to 60% of itself, and typically moves a centre by 0.1 eV, or by 0.3 for an early metal's d and 0.7 for a metal's p."}, "notes": ["Our DFT code projects the states on free atoms' orbitals, made orthogonal by Löwdin's method, and our own script averages over energy, so counts and shares are approximate.", "A shell's centre is the mean energy of the middle 80% of its filled states, over all its element's atoms, and its marks are the means around their 10% and 90% points. Its count includes its share of the bonds, so a formally empty shell has one too.", "What a shell has below the lowest energy that is counted, as in the 2s bands of N, O and F, is left out, so its count can be short.", "Energies are from the valence-band top, and states are counted down to −12 eV, or −17 for K 3p and Sn 5s. A shell may have gaps between its marks, so its centre is a mean and needn't be a level. Weight in a distant band can pull a mark far out, and the centre too.", "The shares of the highest filled and the lowest empty state are means over any states that are degenerate with them. Those within 0.3 eV can differ, since a flatter band nearby can outweigh that state.", "These states are calculated without spin–orbit coupling, which would split Sn 5p.", "The remaining notes are on the crystal's structure and ground state.", "The gap in r²SCAN is typically 20 to 30% too narrow, by our tests."], "caution": "Some of these results are doubtful; see the notes after them.", "values": {"filled_shells": {"K 3p": {"electrons_per_atom": 6.0, "centre_eV": -11.06, "lower_mark_eV": -11.2, "upper_mark_eV": -11.0}, "Sn 5s": {"electrons_per_atom": 0.6, "centre_eV": -6.59, "lower_mark_eV": -7.5, "upper_mark_eV": -4.1}, "Sn 5p": {"electrons_per_atom": 0.9, "centre_eV": -4.01, "lower_mark_eV": -5.4, "upper_mark_eV": -1.8}, "Si 3p": {"electrons_per_atom": 0.9, "centre_eV": -4.06, "lower_mark_eV": -6.5, "upper_mark_eV": -1.5}, "O 2p": {"electrons_per_atom": 5.2, "centre_eV": -2.27, "lower_mark_eV": -5.8, "upper_mark_eV": -0.4}}, "shares_within_0.3_eV_of_the_valence_band_top_percent": {"O 2p": 97, "Si 3p": 1, "the rest": 2}, "shares_within_0.3_eV_of_the_conduction_band_bottom_percent": {"Sn 5s": 18, "O 2p": 9, "Si 3p": 2, "the rest": 70}, "shares_of_the_highest_filled_state_percent": {"O 2p": 97, "Si 3p": 1, "the rest": 2}, "shares_of_the_lowest_empty_state_percent": {"Sn 5s": 17, "O 2p": 7, "Si 3p": 1, "the rest": 75}}, "structure": {"cell": {"a": 10.186, "c": 14.773}, "sites": [["K", "3a", 0, 0, 0], ["K", "9b", 0.0055, 0.7777, 0.4995], ["Sn", "3a", 0, 0, 0.2722], ["Sn", "3a", 0, 0, 0.7532], ["Si", "9b", 0.0675, 0.3431, 0.3277], ["Si", "9b", 0.1244, 0.3487, 0.8267], ["O", "9b", 0.0257, 0.3462, 0.2206], ["O", "9b", 0.0385, 0.1775, 0.355], ["O", "9b", 0.0721, 0.8855, 0.8359], ["O", "9b", 0.0919, 0.3796, 0.7219], ["O", "9b", 0.1821, 0.1365, 0.1904], ["O", "9b", 0.1904, 0.097, 0.6736]], "relaxed_in": "r²SCAN", "starting_structure": "a calculated one from the Open Quantum Materials Database"}, "ground_state": {"method": "r²SCAN", "program": "our DFT code", "energy_above_hull_meV_per_atom": 0, "magnetic_order": "none"}, "notes_on_the_results": {"notes": ["The highest energy at which K 3p holds most of the states is −10.94 eV, and the next band begins 3.00 eV above that.", "The rest of the states lies in shells that aren't named, such as most elements' outer s, or in no orbital, as between the atoms. At the conduction-band bottom it is so large that the named shells are a poor description. Most metals' empty p shells aren't projected on, so their neighbours' counts and shares take in part of that weight."]}, "run_times": {"this_property": ["Our DFT code, r²SCAN single point with density of states (30 atoms, 4×4×4 k-mesh, 8×8×8 k-mesh for the density of states): 72 s on 16 vCPUs (AMD EPYC)."]}}